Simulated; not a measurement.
{"property": "hyperfine couplings of a paramagnetic defect, as ESR and ENDOR would see them", "host": "diamond", "formula": "C", "defect": "Be on a site of C next to Sn on a site of C", "symbol": "Be_C–Sn_C", "charge": -1, "spin_S": "1/2", "method": "Every coupling is calculated by DFT, and not measured, in the plane-wave PAW program VASP 6.6.1 (a patched build), with the tensors as in Szász, Hornos, Marsman and Gali (Phys. Rev. B 88, 075202). Each is under its method's name: the screened hybrid HSE06; DD-PBE0, an unscreened hybrid with a share of 1/ε∞ = 0.173 of exact exchange (with ε∞ from r²SCAN in our DFT code); the meta-GGA r²SCAN; or the GGA PBEsol. With less exact exchange a trapped carrier tends to spread further. The cell has 216 sites, on r²SCAN's lattice from our DFT code, with the Γ point alone, a cutoff of 400 eV and the PAW files Be_sv, C and Sn_d_GW. The starting structure and the spin came from an earlier search over sites, shapes and spins, in r²SCAN and HSE06 in our DFT code. HSE06 relaxed it at that spin, aiming at forces under 0.05 eV/Å. Each method was then made self-consistent at that one structure and spin, from HSE06's orbitals. The contact term includes VASP's perturbative term for the core's polarisation at C, which VASP finds with a GGA's potential in every method. It leaves out the frozen core's polarisation at Sn. The calculation is scalar-relativistic, with no spin–orbit coupling, and so has no g shift and no orbital term. It has no vibrations either. Nuclear spins, moments and abundances are from EasySpin's table, after Stone (IAEA INDC(NDS)-0658 and 0650).", "lab_check": "For nuclei other than transition-metal guests' own, the method passed its check against 73 measured couplings of 45 centres: HSE06's median error in a coupling's size was 7%, with 65 within 30%. DD-PBE0's was 7%, r²SCAN's 10% and PBEsol's 19%. HSE06's median error in 16 measured quadrupole couplings' sizes was 8%, and 58 of 71 centres had the point group of their source's model. Signs weren't checked, and many of the measured values were read from abstracts or from others' tables. Another 8 measured centres have no finished calculation.", "known_error": "In tests in HSE06 on a few centres, the largest coupling of the atom with the most spin changed by up to 7% in a cell twice as large (5 centres, in SiC, AlN, Si₃N₄ and HfO₂), by up to 3% with a higher cutoff and finer grids (9 centres), and by under 1% when relaxed further (10). In the first two of those tests, weaker couplings changed by up to 11% and 6%. All of those were at the Γ point. For five more centres in smaller cells of InGaZnO₄, In₂O₃ and ZnO, three of them at a mean-value point, the higher cutoff and finer grids changed none by over 4%. In narrower gaps the spin reaches further, and the errors are larger: for Se⁺ in Si, in PBEsol, 512 sites on a mesh changed the nearest Si's coupling by about 20%, and a weaker one by over a factor of two. Each PAW file was tested on a few small radicals or free ions, against all-electron X2C in PySCF in the same functional, with the coupling's operator by our own code. Each isotope below has VASP's error in a for the worst test with s-like spin, and for the worst with pure p or d spin, whose a comes from polarisation alone, where there was such a test. Those errors are percentages of the all-electron HSE06 value, and a positive one lies on the side away from zero. With p or d spin, much of r²SCAN's and PBEsol's difference from HSE06 in a is this error in the core's treatment, so b and the atoms' spins compare the functionals more fairly. The field gradients weren't tested in that way. Quadrupole couplings of B, Zn, Ga, Ge and In may be somewhat off. Searching 61 defects again, with three times the random moves, found a lower state at 7 of their 183 stable charges (4%).", "definitions": "Couplings are for H = S·A·I, with the state's whole spin S, and include the sign of the isotope's magnetic moment. The isotropic part a is the contact term. The axial part b is half of the dipolar principal value of largest size, so an axial tensor has a + 2b along its axis and a − b across it. At g = 2, 28.0 MHz splits a line by 1 mT. Vzz is the electric field gradient's principal value of largest size, and η is |Vxx − Vyy|/|Vzz|. In the methods other than HSE06, b and Vzz are from the principal values whose axes lie nearest to HSE06's. An atom's spin is the net spin, in electrons, of all the space that is nearer to it than to any other atom, so a vacancy's is shared among its neighbours. The parts by angular momentum are those within its PAW sphere, which misses much of a diffuse orbital and can take in some of a neighbour's. Places are in Å from the defect's middle. They and the axes are in the Cartesian frame of the primitive cell below. A small v is a vacancy.", "notes": ["The quadrupole coupling of Be may be somewhat too large, through its PAW file.", "In r²SCAN the a of Be is a little rough. "], "structure_in_HSE06": {"in_words": "One Sn lies on a 4-fold site of C, with 6 C at 1.93 to 2.46 Å and 1 Be at 1.96 Å. One Be lies 0.67 Å from a 4-fold site of C, with 6 C at 1.62 to 2.06 Å and 1 Sn at 1.96 Å. Those two atoms are 1.96 Å apart.", "atoms_as_element_x_y_z_spin": ["Sn 0.57 0.57 0.57 0.21", "Be -0.57 -0.57 -0.57 0.22", "C -1.17 0.82 -1.17 0.06", "C -1.16 -1.17 0.82 0.06", "C 0.82 -1.16 -1.16 0.06", "C -0.36 1.76 1.76 0.02", "C 1.76 1.76 -0.36 0.02", "C 1.76 -0.36 1.76 0.02", "C -0.15 -1.99 -1.99 0.02", "C -1.99 -0.15 -1.99 0.02", "C -1.99 -1.99 -0.15 0.02"]}, "spin_on_all_atoms_by_element": {"HSE06": {"Be": 0.22, "C": 0.57, "Sn": 0.21}, "DD-PBE0": {"Be": 0.22, "C": 0.58, "Sn": 0.2}, "r²SCAN": {"Be": 0.21, "C": 0.6, "Sn": 0.19}, "PBEsol": {"Be": 0.2, "C": 0.63, "Sn": 0.17}}, "isotopes": {"¹¹⁹Sn": {"I": "1/2", "γ/2π_MHz/T": -15.966, "natural_abundance_percent": 8.59, "tests_on_radicals": {"with s-like spin": {"all_electron_a_in_HSE06_MHz": -4108, "VASP's_error_percent": {"HSE06": -2, "r²SCAN": -3, "PBEsol": 4}}, "with pure p spin": {"all_electron_a_in_HSE06_MHz": -1134, "VASP's_error_percent": {"HSE06": -9, "r²SCAN": -22, "PBEsol": 8}}, "VASP's_error_in_b_in_HSE06_percent": 0}}, "⁹Be": {"I": "3/2", "γ/2π_MHz/T": -5.983, "Q_barn": 0.0529, "natural_abundance_percent": 100.0, "tests_on_radicals": {"with s-like spin": {"all_electron_a_in_HSE06_MHz": -180, "VASP's_error_percent": {"HSE06": 0, "r²SCAN": -8, "PBEsol": 1}}, "VASP's_error_in_b_in_HSE06_percent": -4}}, "¹³C": {"I": "1/2", "γ/2π_MHz/T": 10.708, "natural_abundance_percent": 1.07, "tests_on_radicals": {"with s-like spin": {"all_electron_a_in_HSE06_MHz": 288, "VASP's_error_percent": {"HSE06": 1, "r²SCAN": 9, "PBEsol": 5}}, "with pure p spin": {"all_electron_a_in_HSE06_MHz": 83.2, "VASP's_error_percent": {"HSE06": 5, "r²SCAN": 40, "PBEsol": 19}}, "VASP's_error_in_b_in_HSE06_percent": 3}}}, "about_the_shells": "No symmetry was imposed on the runs. The approximate point group has those of the crystal's operations that keep the nearby atoms within 0.07 Å (0.2 Å in a flexible network, if its bonds match), and the main spins and their couplings within 15%, in HSE06 or on a mesh if one was run. Spins and tensors are averaged over it, since the supercell and its k-point often have less symmetry than the defect. Where they split like nuclei by more than that, the group found is too low. A shell is the nuclei of one element that lie about as far from the defect's middle and whose principal values match within about 5% of the largest, by symmetry or by chance. Its values are their mean, and its place, neighbours and axis are those of one of them. Only the defect's own atoms, those with the most spin and the most strongly coupled are given, and none that lies nearly as close to the defect's image in the next cell. The values are for one frozen structure, whose spin can be gathered on fewer atoms than ESR finds. A real centre that hops or tunnels between like distortions shows their average, and one on another of the host's sites may differ.", "approximate_point_group": "C3v", "shells": [{"nucleus": "¹¹⁹Sn", "count": 1, "role": "the defect's own", "place_Å": "0.57 0.57 0.57", "from_the_nearest_atom_with_the_most_spin_Å": 1.96, "neighbours": "6 C at 1.93 to 2.46 Å and 1 Be at 1.96 Å", "spin_on_each_atom": {"HSE06": 0.21, "DD-PBE0": 0.201, "r²SCAN": 0.194, "PBEsol": 0.171}, "spin_in_its_sphere_in_HSE06": {"s": 0.13, "p": 0.203, "f": 0.002}, "isotropic_a_MHz": {"HSE06": -6629, "DD-PBE0": -6325, "r²SCAN": -6682, "PBEsol": -5522}, "axial_b_MHz": {"HSE06": -376, "DD-PBE0": -362, "r²SCAN": -352, "PBEsol": -312}, "principal_values_in_HSE06_MHz": [-7382, -6252, -6252], "axis_of_b_in_HSE06": "0.58 0.58 0.58"}, {"nucleus": "⁹Be", "count": 1, "role": "the defect's own and the one with the most spin in HSE06", "place_Å": "-0.57 -0.57 -0.57", "neighbours": "6 C at 1.62 to 2.06 Å and 1 Sn at 1.96 Å", "spin_on_each_atom": {"HSE06": 0.219, "DD-PBE0": 0.217, "r²SCAN": 0.206, "PBEsol": 0.198}, "spin_in_its_sphere_in_HSE06": {"s": 0.027, "p": 0.133}, "isotropic_a_MHz": {"HSE06": -38.5, "DD-PBE0": -38.3, "r²SCAN": -35.0, "PBEsol": -34.1}, "axial_b_MHz": {"HSE06": -4.24, "DD-PBE0": -4.21, "r²SCAN": -4.02, "PBEsol": -3.85}, "principal_values_in_HSE06_MHz": [-47.0, -34.3, -34.3], "axis_of_b_in_HSE06": "0.58 0.58 0.58", "quadrupole_coupling_eQVzz/h_MHz": {"HSE06": 1.7, "DD-PBE0": 1.67, "r²SCAN": 1.65, "PBEsol": 1.65}, "η_in_HSE06": 0.0}, {"nucleus": "¹³C", "count": 3, "place_Å": "-2.88 0.71 -2.88", "from_the_nearest_atom_with_the_most_spin_Å": 3.51, "neighbours": "4 C at 1.52 to 1.54 Å", "spin_on_each_atom": {"HSE06": 0.024, "DD-PBE0": 0.024, "r²SCAN": 0.025, "PBEsol": 0.024}, "spin_in_its_sphere_in_HSE06": {"s": 0.005, "p": 0.012}, "isotropic_a_MHz": {"HSE06": 34.6, "DD-PBE0": 35.3, "r²SCAN": 39.4, "PBEsol": 37.7}, "core's_part_of_a_in_HSE06_MHz": -2.01, "axial_b_MHz": {"HSE06": 2.57, "DD-PBE0": 2.56, "r²SCAN": 2.63, "PBEsol": 2.35}, "principal_values_in_HSE06_MHz": [39.7, 32.3, 31.7], "axis_of_b_in_HSE06": "-0.56 0.61 -0.56"}, {"nucleus": "¹³C", "count": 3, "place_Å": "-1.99 -0.15 -1.99", "from_the_nearest_atom_with_the_most_spin_Å": 2.06, "neighbours": "4 C at 1.52 to 1.57 Å and 1 Be at 2.06 Å", "spin_on_each_atom": {"HSE06": 0.023, "DD-PBE0": 0.023, "r²SCAN": 0.021, "PBEsol": 0.023}, "spin_in_its_sphere_in_HSE06": {"s": 0.003, "p": 0.003}, "isotropic_a_MHz": {"HSE06": 22.2, "DD-PBE0": 22.2, "r²SCAN": 20.7, "PBEsol": 21.6}, "core's_part_of_a_in_HSE06_MHz": -0.17, "axial_b_MHz": {"HSE06": 2.16, "DD-PBE0": 2.08, "r²SCAN": 2.07, "PBEsol": 1.74}, "principal_values_in_HSE06_MHz": [26.5, 20.1, 20.0], "axis_of_b_in_HSE06": "0.44 0.78 0.44"}, {"nucleus": "¹³C", "count": 3, "place_Å": "-1.07 -1.07 -2.86", "from_the_nearest_atom_with_the_most_spin_Å": 2.4, "neighbours": "4 C at 1.54 to 1.57 Å", "spin_on_each_atom": {"HSE06": 0.01, "DD-PBE0": 0.01, "r²SCAN": 0.01, "PBEsol": 0.01}, "spin_in_its_sphere_in_HSE06": {"s": 0.003, "p": 0.003}, "isotropic_a_MHz": {"HSE06": 20.1, "DD-PBE0": 20.4, "r²SCAN": 21.1, "PBEsol": 19.7}, "core's_part_of_a_in_HSE06_MHz": -0.2, "axial_b_MHz": {"HSE06": 0.82, "DD-PBE0": 0.81, "r²SCAN": 0.78, "PBEsol": 0.72}, "principal_values_in_HSE06_MHz": [21.7, 19.4, 19.2], "axis_of_b_in_HSE06": "-0.12 -0.12 0.99"}, {"nucleus": "¹³C", "count": 3, "place_Å": "0.82 -1.16 -1.16", "from_the_nearest_atom_with_the_most_spin_Å": 1.62, "neighbours": "3 C at 1.52 Å, 1 Be at 1.62 Å and 1 Sn at 2.46 Å", "spin_on_each_atom": {"HSE06": 0.059, "DD-PBE0": 0.059, "r²SCAN": 0.057, "PBEsol": 0.056}, "spin_in_its_sphere_in_HSE06": {"s": 0.002, "p": 0.031}, "isotropic_a_MHz": {"HSE06": 7.04, "DD-PBE0": 4.75, "r²SCAN": 6.46, "PBEsol": -0.19}, "core's_part_of_a_in_HSE06_MHz": -7.34, "axial_b_MHz": {"HSE06": 6.85, "DD-PBE0": 6.8, "r²SCAN": 7.16, "PBEsol": 6.37}, "principal_values_in_HSE06_MHz": [20.8, 0.59, -0.21], "axis_of_b_in_HSE06": "-0.39 0.65 0.65"}, {"nucleus": "¹³C", "count": 3, "place_Å": "-0.36 1.76 1.76", "from_the_nearest_atom_with_the_most_spin_Å": 3.3, "neighbours": "3 C at 1.50 to 1.51 Å and 1 Sn at 1.93 Å", "spin_on_each_atom": {"HSE06": 0.024, "DD-PBE0": 0.024, "r²SCAN": 0.023, "PBEsol": 0.023}, "spin_in_its_sphere_in_HSE06": {"s": 0.002, "p": 0.012}, "isotropic_a_MHz": {"HSE06": 14.2, "DD-PBE0": 14.0, "r²SCAN": 15.6, "PBEsol": 13.4}, "core's_part_of_a_in_HSE06_MHz": -2.38, "axial_b_MHz": {"HSE06": 2.72, "DD-PBE0": 2.73, "r²SCAN": 2.84, "PBEsol": 2.63}, "principal_values_in_HSE06_MHz": [19.6, 11.6, 11.4], "axis_of_b_in_HSE06": "-0.25 0.68 0.68"}, {"nucleus": "¹³C", "count": 1, "place_Å": "-2.85 -2.85 -2.85", "from_the_nearest_atom_with_the_most_spin_Å": 3.95, "neighbours": "4 C at 1.54 Å", "spin_on_each_atom": {"HSE06": 0.003, "DD-PBE0": 0.003, "r²SCAN": 0.003, "PBEsol": 0.004}, "spin_in_its_sphere_in_HSE06": {"s": 0.002, "p": 0.001}, "isotropic_a_MHz": {"HSE06": 12.1, "DD-PBE0": 13.8, "r²SCAN": 17.8, "PBEsol": 22.0}, "core's_part_of_a_in_HSE06_MHz": 0.25, "axial_b_MHz": {"HSE06": 0.19, "DD-PBE0": 0.2, "r²SCAN": 0.2, "PBEsol": 0.21}, "principal_values_in_HSE06_MHz": [12.5, 11.9, 11.9], "axis_of_b_in_HSE06": "0.58 0.58 0.58"}], "agreement_between_methods": {"about": "Each is against HSE06. The overlap is 1 − Σ|s − s′|/Σ(|s| + |s′|) over all atoms, and is 1 where their spins are the same. The counts and the mean are over the shells above that have a principal value of 5 MHz or more in HSE06, and the mean is of the changes' sizes, in the principal value whose axis lies nearest to that of HSE06's largest.", "DD-PBE0": {"overlap_of_the_atoms'_spins": 0.99, "shells_with_the_same_sign_of_a": "8 of 8", "same_strongest_shell": true, "mean_change_in_the_largest_principal_value_percent": 4}, "r²SCAN": {"overlap_of_the_atoms'_spins": 0.95, "shells_with_the_same_sign_of_a": "8 of 8", "same_strongest_shell": true, "mean_change_in_the_largest_principal_value_percent": 11}, "PBEsol": {"overlap_of_the_atoms'_spins": 0.92, "shells_with_the_same_sign_of_a": "7 of 8", "same_strongest_shell": true, "mean_change_in_the_largest_principal_value_percent": 21}}, "host_crystal": {"space_group": "Fd-3m", "primitive_cell_Å": ["0.0000 1.7799 -1.7799", "-1.7799 -1.7799 0.0000", "0.0000 1.7799 1.7799"], "supercell_matrix": [[-3, 0, 3], [-3, 0, -3], [-3, -6, -3]], "nearest_image_Å": 10.7}, "run_times": ["a rough start in PBEsol or PBEsol+U, an HSE06 relaxation, and the couplings in HSE06 and then in the three other methods, in VASP (216 atoms): 5,574 s on 16 vCPUs (Intel Xeon)."]}